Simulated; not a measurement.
{"formula": "Li2O", "space_group": "Fm-3m", "property": "spin–orbit splittings at the band edges", "method": {"name": "r²SCAN with spin–orbit coupling", "program": "dft", "known_error": "In our tests on 11 semiconductors with no atom heavier than tellurium, r²SCAN's split-off energies were typically 5% under the measured ones (in Carrier and Wei, arXiv:cond-mat/0403409), while its gaps are usually too narrow, and its spin splittings have had only one test against measurement (Sakano et al., arXiv:1205.3005)."}, "notes": ["The bands, and so the gap, were made self-consistent with spin–orbit coupling, with no atom moved.", "The crystal has an inversion, which with time reversal keeps every level twofold, so no band's spins are split.", "The remaining notes are on the crystal's structure and ground state.", "The gap in r²SCAN is typically 20 to 30% too narrow, by our tests."], "values": {"r²SCAN_gap_without_the_coupling_eV": 5.77, "r²SCAN_gap_with_the_coupling_eV": 5.76, "valence_top_at": "Γ", "conduction_bottom_at": "X", "valence_split_off_energy_eV": 0.033, "valence_spin_splitting_meV": 0, "valence_spin_splitting_coefficient_α_eV_Å": 0, "conduction_spin_splitting_meV": 0, "conduction_spin_splitting_coefficient_α_eV_Å": 0}, "measured": ["The measured band gap is 8 eV, at an unstated temperature, taken here to be of the form with space group Fm-3m (quoted by Das et al., arXiv:1807.05623, 2018).", "A measured gap includes the effects of vibrations and of spin–orbit coupling, which usually narrow it, and an optical one is lower again by the exciton's binding. Where the gap is indirect, a value that isn't said to be direct or indirect may be the lowest direct gap.", "Measured: band gap 8.0 eV (single crystal).", "Measured: band gap 8.0 eV."], "structure": {"cell": {"a": 4.573}, "sites": [["Li", "8c", 0.25, 0.25, 0.25], ["O", "4a", 0, 0, 0]], "relaxed_in": "r²SCAN", "starting_structure": "a calculated one from the Open Quantum Materials Database"}, "ground_state": {"method": "r²SCAN", "program": "dft", "energy_above_hull_meV_per_atom": 0, "magnetic_order": "none"}, "notes_on_the_results": {"notes": ["Without the coupling, the valence edge at Γ is a threefold level. With it, the edge there is fourfold, counting spins, and a twofold level lies 33 meV lower, which is the split-off energy.", "Without the coupling, the conduction edge isn't a threefold level that lies clear of the other bands, so it gets no split-off energy.", "The remaining notes are on the crystal's structure and ground state.", "The crystal's relaxation began in space group Pnnm with 6 atoms in the primitive cell, and ended within 0.03 Å of the higher symmetry of space group Fm-3m."]}, "run_times": {"this_property": ["r²SCAN+SOC single point with band energies (3 atoms, 7×7×7 k-mesh, with a search for the band edges over many further k-points): 4 s on 4 vCPUs (AMD EPYC)."]}}